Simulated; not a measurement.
{"formula": "BiPaS4", "space_group": "C2/m", "property": "orbital make-up of the electronic states", "method": {"name": "r²SCAN+rVV10, with Löwdin's projections of the states", "program": "our DFT code", "known_error": "In our tests on 61 crystals, our DFT code and VASP agreed within 0.05 eV on a centre and 1 point on a share nine times in ten, but another choice of orbitals often changes a share by 10 to 60% of itself, and typically moves a centre by 0.1 eV, or by 0.3 for an early metal's d and 0.7 for a metal's p."}, "notes": ["Our DFT code projects the states on free atoms' orbitals, made orthogonal by Löwdin's method, and our own script averages over energy, so counts and shares are approximate.", "A shell's centre is the mean energy of the middle 80% of its filled states, over all its element's atoms, and its marks are the means around their 10% and 90% points. Its count includes its share of the bonds, so a formally empty shell has one too.", "Energies are from the valence-band top, and states are counted down to −12 eV, or −17 for Bi 6s, Bi 6p, Pa 6d and S 3p. A shell may have gaps between its marks, so its centre is a mean and needn't be a level. Weight in a distant band can pull a mark far out, and the centre too.", "In reality the 5f states of Pa are much changed by spin–orbit coupling and by correlation, which are left out, so their figures are only a rough guide.", "The shares of the highest filled and the lowest empty state are means over any states that are degenerate with them. Those within 0.3 eV can differ, since a flatter band nearby can outweigh that state.", "The rest of the states lies in shells that aren't named, such as most elements' outer s, or in no orbital, as between the atoms. Most metals' empty p shells aren't projected on, so their neighbours' counts and shares take in part of that weight.", "The d shell of Pa is wide enough to take in part of the neighbours' states, so its weight in the filled states can be too high.", "These states are calculated without spin–orbit coupling, which would split Bi 6p.", "The remaining notes are on the crystal's structure and ground state.", "Few compounds of Pa have been made, so a missing competing phase is likelier than usual.", "Without spin–orbit coupling, the gap in r²SCAN+rVV10 of a compound of Pb, Bi or Po can be far wider than the real one, as it is in PbTe and Bi₂Te₃.", "With spin–orbit coupling a gap in r²SCAN+rVV10 is usually too narrow, so it needn't be nearer the real one than the gap without."], "values": {"filled_shells": {"Bi 6s": {"electrons_per_atom": 2.0, "centre_eV": -9.45, "lower_mark_eV": -13.0, "upper_mark_eV": -1.7}, "Bi 6p": {"electrons_per_atom": 2.1, "centre_eV": null, "lower_mark_eV": null, "upper_mark_eV": -2.0}, "Pa 6d": {"electrons_per_atom": 2.7, "centre_eV": null, "lower_mark_eV": null, "upper_mark_eV": -1.1}, "Pa 5f": {"electrons_per_atom": 1.7, "centre_eV": -1.21, "lower_mark_eV": -3.7, "upper_mark_eV": -0.5}, "S 3p": {"electrons_per_atom": 4.4, "centre_eV": -1.87, "lower_mark_eV": -3.6, "upper_mark_eV": -0.6}}, "shares_within_0.3_eV_of_the_valence_band_top_percent": {"S 3p": 67, "Pa 5f": 13, "Bi 6s": 12, "Pa 6d": 5, "Bi 6p": 1, "the rest": 2}, "shares_within_0.3_eV_of_the_conduction_band_bottom_percent": {"Pa 5f": 93, "Bi 6p": 2, "S 3p": 2, "Pa 6d": 2, "the rest": 1}, "shares_of_the_highest_filled_state_percent": {"S 3p": 67, "Pa 5f": 18, "Bi 6s": 13, "the rest": 2}, "shares_of_the_lowest_empty_state_percent": {"Pa 5f": 87, "Bi 6p": 10, "S 3p": 1, "the rest": 2}}, "structure": {"cell": {"a": 13.56, "b": 4.058, "c": 6.947, "beta": 121.2}, "sites": [["Bi", "2a", 0, 0, 0], ["Pa", "2d", 0, 0.5, 0.5], ["S", "4i", 0.1224, 0, 0.773], ["S", "4i", 0.3763, 0, 0.6872]], "relaxed_in": "r²SCAN+rVV10", "starting_structure": "a calculated one from the Alexandria database"}, "ground_state": {"method": "r²SCAN+rVV10", "program": "our DFT code", "energy_above_hull_meV_per_atom": 37, "magnetic_order": "none"}, "notes_on_the_results": {"notes": ["Part of Bi 6p lies far down, among the s bands, which pull its lower mark down to −11.4 eV, and can pull its centre too, which comes out at −4.02 eV, so neither is given as a value.", "Part of Pa 6d lies far down, among the s bands, which pull its lower mark down to −12.0 eV, and can pull its centre too, which comes out at −4.28 eV, so neither is given as a value."]}, "run_times": {"this_property": ["Our DFT code, r²SCAN+rVV10 single point with density of states (6 atoms, 245 k-points, 2,250-point k-mesh for the density of states): 17 s on 16 vCPUs (AMD EPYC)."]}}